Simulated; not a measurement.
{"formula": "BaCuPo2O7", "space_group": "Ama2", "property": "refractive index and optical absorption", "method": {"name": "r²SCAN by independent particles, moved to HSE06's gap, without excitons, local fields, phonons or spin–orbit coupling", "program": "dft", "known_error": "We have no test on magnets, and in our tests on 54 other crystals with direct gaps over 1.2 eV, it missed the refractive index measured below the gap by 3% on average."}, "notes": ["The onsets share the error of HSE06's gap. In our tests on nine magnetic oxides of copper, HSE06's gap was always wider than the measured one, by 1.4 eV on average.", "The remaining notes are on the crystal's structure and ground state.", "Nearly all the compounds of Po from which the hull is built are copies of like elements' compounds, so a missing competing phase is likelier than usual.", "r²SCAN binds monovalent Cu in oxides too weakly against divalent Cu and the metal, by about 0.1 eV for each Cu atom in our test against measurement. So it makes Cu₂O unstable against CuO and Cu, though the real one is stable.", "Without spin–orbit coupling, the gap in r²SCAN of a compound of Pb, Bi or Po can be far wider than the real one, as it is in PbTe and Bi₂Te₃.", "r²SCAN can choose the wrong magnetic order, or give one to a crystal that really has none."], "caution": "Some of these results are doubtful; see the notes after them.", "structure": {"cell": {"a": 5.661, "b": 15.84, "c": 7.383}, "sites": [["Ba", "4b", 0.25, 0.2104, 0], ["Cu", "4b", 0.25, 0.1366, 0.4915], ["Po", "4b", 0.25, 0.421, 0.7383], ["Po", "4b", 0.25, 0.4288, 0.2467], ["O", "4a", 0, 0, 0.1081], ["O", "4b", 0.25, 0.356, 0.495], ["O", "4b", 0.25, 0.4882, 0.9734], ["O", "8c", 0.0085, 0.1603, 0.3159], ["O", "8c", 0.0152, 0.1473, 0.6833]], "relaxed_in": "r²SCAN", "starting_structure": "a guess, made by putting other elements into another crystal's structure, with its cell estimated from like compounds, by learned potentials and a fit to DFT's volumes"}, "values": {"refractive_index_at_long_wavelengths": 2.32, "electronic_permittivity": 5.4, "refractive_index_at_589_nm": 2.64, "refractive_index_at_589_nm_by_polarisation": {"along a": 2.67, "along b": 2.41, "along c": 2.84}, "birefringence_at_long_wavelengths": 0.288, "birefringence_at_589_nm": 0.436, "abbe_number": null, "onset_of_direct_absorption_at_1_per_μm_eV": 1.67, "onset_above_band_gap_eV": 0.01, "onset_of_direct_absorption_at_10_per_μm_eV": 2.33, "direct_absorption_at_589_nm_per_μm": 4.9, "efficiency_of_an_ideal_solar_cell_0.5_μm_thick_by_direct_absorption_percent": 28.7}, "ground_state": {"method": "r²SCAN", "program": "dft", "energy_above_hull_meV_per_atom": 43, "magnetic_order": "antiferromagnetic"}, "notes_on_the_results": {"notes": ["Every transition is moved up by 1.11 eV, which makes the least direct gap 1.67 eV, as in HSE06. That is also its band gap.", "The transition across r²SCAN's least direct gap is weak: its Kane energy 2|p|²/m is 0.07 eV, as a mean over polarisations (0.22 along a, 0.00 along b and 0.00 along c). That is summed over the 2 transitions within about 0.03 eV of the lowest. No transition at that point up to 3.0 eV higher has a mean Kane energy of 1 eV.", "Some polarisation reaches 1 per μm at 1.67 eV, and at 2.11 eV all of them do, a spread of 0.44 eV. By axis, it is first reached at 1.67 eV along a, 2.11 eV along b and 1.86 eV along c.", "Up to 9 eV, the mean ε₂, smoothed by 0.1 eV, has peaks of 2.7 at 2.5 eV, 3.4 at 4.1 eV, 4.8 at 7.6 eV and 4.6 at 8.2 eV.", "Light of 589 nm lies above the direct gap, so the index there is the real part of a complex one, which we haven't tested and which can change fast with the wavelength. The mean index doesn't rise from 656 nm to 486, where it is 2.54 and 2.51, so it has no Abbe number.", "Sunlight (AM1.5G) offers 23.5 mA/cm² above the band gap of 1.67 eV, of which a film 500 nm thick on a mirror, with no reflection at its front, absorbs 22.8. With only the radiative loss of a perfect absorber with that gap, a film's efficiency would be 28.7%. That is as uncertain as the absorption near the edge.", "The shift exceeds the gap that it corrects, so the strength of the absorption near the edge is uncertain. Where that absorption is strong, the index is uncertain too, even at long wavelengths. In a magnet one shift for all transitions is crude, and those within an ion's own shell, which colour many such crystals, are missing. If p, d or f levels of Po form a band edge, spin–orbit coupling mixes them, which can brighten a weak or forbidden transition, though not one that parity forbids, and can shrink the spread between polarisations.", "The order of its spins splits polarisations that the given structure makes alike, so the spread of the onsets is unsure, and the birefringence may owe something to that order.", "The remaining notes are on the crystal's structure and ground state.", "The ground state's band edges weren't searched for again with spin–orbit coupling, so its gap with that may be too wide."]}, "run_times": {"this_property": ["HSE06 single point with band energies (44 atoms, 12 k-points, bands at 7 k-points, spin-polarised): 6.1 min on 32 vCPUs (Intel Xeon).", "r²SCAN single point with independent-particle optics, 2 runs (44 atoms, 64 k-points, spin-polarised): 6.8 min (1 k-point for the optics, 77 empty bands) and 3.5 h (158 empty bands, k·p interpolation between the k-points) on 16 vCPUs (Intel Xeon).", "Together these used 61 vCPU-hours."]}}